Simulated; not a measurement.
{"formula": "Li2ThCl8", "space_group": "C2/m", "property": "one free layer's structure and bands, and the energy to peel it off the crystal", "method": {"name": "r²SCAN+rVV10, with HSE06 for the gap that is marked so", "program": "dft", "known_error": "In our tests its exfoliation energies lay within the wide scatter of measurements for three crystals and 35% under the one measurement for a fourth, the gaps of 11 monolayers were on average a fifth narrower than tunnelling spectra give on a substrate (which itself narrows them), and the ionisation energies of three dichalcogenides were within 0.15 eV of the usual values on a substrate, so that with the narrow gaps their affinities came out 0.4 to 0.6 eV too large, while wide-gap BN's ionisation energy was 1.5 eV too small. Those tests were all without HSE06."}, "notes": ["Here k is in the reciprocal vectors of the layer's cell.", "The layer's other figures leave out spin–orbit coupling.", "The shortest contact between the crystal's layers is Cl–Cl.", "The layer was relaxed with about 14 Å of vacuum between its images, keeping its symmetry, and wasn't tested for distortions or unstable vibrations. Its cell is converged to about 0.3% by its stress, with any steps made between relaxations in fixed cells.", "The space group and the ground state are the bulk crystal's, as are the sizes of the errors in the later notes, though their warnings about the method hold for the layer too.", "The remaining notes are on the crystal's structure and ground state.", "The gap of a halide in r²SCAN+rVV10 is typically 25 to 35% too narrow, by our tests."], "caution": "Some of these results are doubtful; see the notes after them.", "values": {"exfoliation_energy_meV_per_Å2": 7.2, "exfoliation_energy_meV_per_atom": 42, "layer_band_gap_eV": 3.04, "layer_gap_is_direct": null, "layer_least_direct_gap_eV": 3.12, "layer_least_direct_gap_at": "a point near k = (0.22, −0.32)", "layer_band_gap_hse06_eV": 4.17, "layer_band_gap_with_spin_orbit_eV": 3.03, "layer_ionisation_energy_eV": 8.39, "layer_electron_affinity_eV": 5.35, "layer_magnetic_order": "none", "layer_thickness_between_outermost_nuclei_Å": 3.52, "layer_strain_when_freed_percent": {"least": -4.0, "greatest": 2.8}, "layer_spacing_in_the_crystal_Å": 5.0, "shortest_contact_between_layers_Å": 3.57}, "structure": {"free_layer": {"layer_group_in_its_standard_setting": "p112/m", "cell": {"a": 6.782, "b": 9.738, "gamma": 106.56}, "columns": ["element", "x", "y", "height_Å"], "atoms": [["Li", 0.4711, 0.7984, 0.0], ["Li", 0.5289, 0.2016, 0.0], ["Th", 0.0, 0.0, 0.0], ["Cl", 0.3012, 0.115, -1.758], ["Cl", 0.6988, 0.8851, -1.758], ["Cl", 0.1164, 0.7553, 0.0], ["Cl", 0.371, 0.5314, 0.0], ["Cl", 0.629, 0.4686, 0.0], ["Cl", 0.8836, 0.2447, 0.0], ["Cl", 0.3012, 0.115, 1.758], ["Cl", 0.6988, 0.8851, 1.758]], "relaxed_in": "r²SCAN+rVV10"}, "bulk_crystal": {"cell": {"a": 10.534, "b": 10, "c": 6.606, "beta": 112.78}, "sites": [["Li", "4i", 0.1983, 0, 0.6716], ["Th", "2a", 0, 0, 0], ["Cl", "4i", 0.2431, 0, 0.3539], ["Cl", "4i", 0.4562, 0, 0.8346], ["Cl", "8j", 0.1015, 0.1762, 0.7958]], "relaxed_in": "r²SCAN+rVV10", "starting_structure": "a calculated one from the Alexandria database"}}, "ground_state": {"method": "r²SCAN+rVV10", "program": "dft", "energy_above_hull_meV_per_atom": 116, "magnetic_order": "none"}, "notes_on_the_results": {"notes": ["The layer's gap comes out indirect, with its valence top at Γ and its conduction bottom at k = (0.5, 0), but by under 0.1 eV, too little for the method to settle.", "In HSE06, by the DFT code, at the same positions and without spin–orbit coupling, the layer's gap is 4.17 eV, indirect by 0.10 eV. The crystal's gap in HSE06 is 3.99 eV.", "In the DFT code's r²SCAN+rVV10, the layer's gap is 3.03 eV with spin–orbit coupling and 3.04 eV without."]}, "run_times": {"this_property": ["r²SCAN+rVV10 single point, 8 runs (11 atoms): from 15 s (6 k-points, cell with vacuum) to 35 s (72 k-points) on 4 vCPUs (Intel Xeon), summing to 3.4 min.", "r²SCAN+rVV10 single point, 7 runs (11 atoms, 72 k-points): 6 to 9 s each on 16 vCPUs (Intel Xeon), summing to 50 s.", "r²SCAN+rVV10 relaxation in a fixed cell, 10 runs (11 atoms, 12 k-points, cell with vacuum): from 11 s to 26 s (both of those: 6 steps) on 16 vCPUs (Intel Xeon), summing to 2.5 min.", "r²SCAN+rVV10 single point with band energies, 6 runs (11 atoms, cell with vacuum): from 8 s (12 k-points, bands at 32 k-points) to 24 s (10 k-points, bands at 37 k-points) on 16 vCPUs (Intel Xeon), summing to 91 s.", "HSE06 single point with band energies (11 atoms, 6 k-points, bands at 3 k-points, cell with vacuum): 14 s on 32 vCPUs (Intel Xeon).", "HSE06 single point with band energies (11 atoms, 36 k-points, bands at 5 k-points): 21 s on 16 vCPUs (Intel Xeon).", "r²SCAN+rVV10+SOC single point with band energies (11 atoms, 6 k-points, bands at 14 k-points, cell with vacuum): 18 s on 16 vCPUs (Intel Xeon).", "Together these used 1.8 vCPU-hours."]}}